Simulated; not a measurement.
{"formula": "LiBa4Ta3O12", "space_group": "P6_3mc", "property": "relaxed structure and ground state", "method": {"name": "revPBE", "program": "dft", "in_general": "The crystal is relaxed with density functional theory in a plane-wave PAW code, using revPBE, a GGA functional, with spin. DFT starts from a learned potential's guess (PET-MAD or PET-OMat) where that lies near the starting structure, and from the starting structure too where the guess goes far. A few collinear magnetic orders are tried wherever a moment survives, and the relaxation keeps the starting symmetry unless such an order lowers it. All this is at 0 K, for perfectly ordered crystals, without zero-point energy, spin–orbit coupling, a Hubbard U or long-range dispersion forces."}, "structure": {"cell": {"a": 5.883, "c": 19.455}, "sites": [["Li", "2a", 0, 0, 0.0248], ["Ba", "2a", 0, 0, 0.1874], ["Ba", "2b", "1/3", "2/3", 0.0438], ["Ba", "2b", "1/3", "2/3", 0.4401], ["Ba", "2b", "1/3", "2/3", 0.8198], ["Ta", "2a", 0, 0, 0.3798], ["Ta", "2b", "1/3", "2/3", 0.25], ["Ta", "2b", "1/3", "2/3", 0.6237], ["O", "6c", 0.1697, 0.8303, 0.3108], ["O", "6c", 0.1742, 0.8258, 0.5725], ["O", "6c", 0.1583, 0.8417, 0.9314], ["O", "6c", 0.4983, 0.5017, 0.1935]], "relaxed_in": "revPBE", "starting_structure": "a measured one from the Crystallography Open Database", "before_relaxation": {"space_group": "P6_3mc", "cell": {"a": 5.802, "c": 19.085}, "sites": [["Li", "2a", 0, 0, 0], ["Ba", "2a", 0, 0, 0.1875], ["Ba", "2b", "1/3", "2/3", 0.0625], ["Ba", "2b", "1/3", "2/3", 0.4375], ["Ba", "2b", "1/3", "2/3", 0.8125], ["Ta", "2a", 0, 0, 0.375], ["Ta", "2b", "1/3", "2/3", 0.25], ["Ta", "2b", "1/3", "2/3", 0.625], ["O", "6c", 0.1667, 0.8333, 0.3125], ["O", "6c", 0.1667, 0.8333, 0.5625], ["O", "6c", 0.1667, 0.8333, 0.9375], ["O", "6c", 0.5, 0.5, 0.1875]]}}, "values": {"volume_Å3_per_atom": 14.58, "density_g_per_cm3": 7.35, "formation_energy_eV_per_atom": -2.806, "band_gap_eV": 3.25, "least_direct_gap_eV": 3.25, "magnetic_order": "none"}, "measured": ["The calculation began from the structure of COD 1528754 (Negas et al., Journal of Solid State Chemistry, 1973)."], "notes_on_the_results": {"notes": ["Relaxed LiBa₄Ta₃O₁₂: space group P6_3mc, 40 atoms in the primitive cell, 14.58 Å³ per atom, 7.35 g/cm³", "Neighbours: Li has 6 O (3 at 2.00 and 3 at 2.43 Å) [LiO₆ octahedron, uneven bonds, angles 70 to 100°]. Ba1 and Ba4 have 12 O at 2.81 to 3.00 Å [BaO₁₂ cuboctahedron]. Ba2 has 12 O (3 at 2.82, 6 at 3.00 and 3 at 3.36 Å) [BaO₁₂ cuboctahedron]. Ba3 has 12 O (6 at 2.95, 3 at 3.02 and 3 at 3.04 Å) [BaO₁₂ anticuboctahedron]. Ta1 and Ta3 have 6 O (3 at 1.90 and 3 at 2.19 Å) [TaO₆ octahedron, uneven bonds, angles 86 to 95°]. Ta2 has 6 O (3 at 2.01 and 3 at 2.04 Å) [TaO₆ octahedron]. O1 has 2 Ta at 2.04 and 2.19 Å (178° apart) and 4 Ba (2 at 2.95, 1 at 2.96 and 1 at 3.02 Å). O2 has 1 Ta at 1.90 Å, 1 Li at 2.00 Å and 4 Ba (1 at 2.85, 2 at 3.00 and 1 at 3.04 Å). O3 has 1 Ta at 1.90 Å, 1 Li at 2.43 Å and 4 Ba (1 at 2.81, 1 at 2.82 and 2 at 2.95 Å). O4 has 2 Ta at 2.01 and 2.19 Å (175° apart) and 4 Ba (2 at 2.94, 1 at 3.00 and 1 at 3.36 Å). The shortest Li–Ta distance is 2.82 Å, Li–Ba 3.16 Å, Ba–Ta 3.57 Å and Ba–Ba 3.95 Å.", "DFT ends in this structure both from the starting structure and from a learned potential's guess.", "Formation energy: −2.806 eV per atom, from bcc Li (space group Im-3m), bcc Ba (space group Im-3m), bcc Ta (space group Im-3m) and O₂ molecules.", "Magnetism: no moments survive from a start with parallel spins.", "Band gap (revPBE): 3.25 eV, direct, at Γ."]}, "run_times": {"this_calculation": ["The learned potential PET-MAD, first guess at the structure, which DFT may not use (40 atoms): 11 s on 4 vCPUs (Intel Xeon).", "revPBE single point, 3 runs (40 atoms): from 34 s (32 k-points, spin-polarised) to 2.4 min (98 k-points) on 4 vCPUs (AMD EPYC), summing to 3.5 min.", "revPBE relaxation (40 atoms, 32 k-points, 8 steps): 17 s on 16 vCPUs (AMD EPYC).", "revPBE relaxation (40 atoms, 16 k-points, 9 steps): 25 s on 4 vCPUs (AMD EPYC).", "revPBE single point with band energies (40 atoms, 32 k-points, bands at 40 k-points): 1.7 min on 16 vCPUs (AMD EPYC).", "revPBE single point with band energies (40 atoms, 32 k-points, bands at 3 k-points): 45 s on 4 vCPUs (AMD EPYC).", "Together these used 52 vCPU-minutes."]}}